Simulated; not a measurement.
{"formula": "LiCuPuSe3", "space_group": "Cmcm", "property": "magnetic ground state among collinear orders", "method": {"name": "r²SCAN", "program": "dft", "known_error": "On compounds of Ce, Yb and the actinides in our tests, it told rightly whether a magnet has a net moment or is an antiferromagnet in 29 of 41, and gave moments to 30 of 43 that have no magnetic order."}, "notes": ["The moments are spins alone, and a site's is that within a sphere whose radius is about 0.4 of its atom's shortest bond.", "A label such as Se1 counts that element's sites, in the structure's order.", "The values with spin–orbit coupling rest on a further run, with no atom moved and the spins started along c. All the others leave it out. A small change in an actinide's spin doesn't show that the coupling matters little.", "A partly filled 5f shell has several states in r²SCAN, and a calculation can end in one that is up to 0.1 eV per atom above the lowest, with another gap and another ranking of the magnetic orders.", "The moments on plutonium are the spins alone, without the orbital moment, which opposes the spin and is usually as large or larger. The real moments on plutonium, and their order, may be quite different, or they may vanish. With five 5f electrons plutonium's real moment is about 1 μB at most, and with six it is zero, so a larger spin here doesn't mean a larger real moment.", "r²SCAN puts the filled 5f levels of plutonium too high and the empty ones too low, so the real gap may be much wider than r²SCAN's."], "caution": "Some of these results are doubtful; see the notes after them.", "structure": {"cell": {"a": 4.007, "b": 12.897, "c": 10.666}, "sites": [["Li", "4c", 0, 0.2243, 0.25], ["Cu", "4c", 0, 0.5221, 0.25], ["Pu", "4a", 0, 0, 0], ["Se", "4c", 0, 0.912, 0.25], ["Se", "8f", 0, 0.3597, 0.5765]], "relaxed_in": "r²SCAN", "starting_structure": "a calculated one from the Open Quantum Materials Database"}, "values": {"magnetic_order": "antiferromagnetic", "kind_of_order_is_decided_in_this_method": true, "net_moment_μB_per_formula_unit": 0.0, "site_moments_μB": {"Cu": [0.13, -0.13], "Pu": [4.33, -4.33], "Se1": [0.09, -0.09], "Se2": [0.1, -0.1]}, "with_spin_orbit": {"sizes_of_spin_moments_μB": {"Pu": 4.1}}, "without_it_on_the_same_k_points": {"sizes_of_spin_moments_μB": {"Pu": 4.33}}, "list_of_orders": [{"order": "the ground state's order (spins opposed in none of the Pu–Pu pairs at 4.01 Å, none at 5.33 Å and all at 6.75 Å)", "energy_meV_per_magnetic_atom": -2.2}, {"order": "parallel spins", "energy_meV_per_magnetic_atom": 0}, {"order": "spins opposed in half of the Pu–Pu pairs at 4.01 Å, none at 5.33 Å and 1/4 at 6.75 Å", "energy_meV_per_magnetic_atom": 3.1}, {"order": "spins opposed in all of the Pu–Pu pairs at 4.01 Å, none at 5.33 Å and half at 6.75 Å", "energy_meV_per_magnetic_atom": 9.6}]}, "ground_state": {"method": "r²SCAN", "program": "dft", "energy_above_hull_meV_per_atom": 22}, "notes_on_the_results": {"notes": ["By their coarse meshes of k-points, the list's energies can be several meV off.", "Spins are parallel out to 6.67 Å, and opposed in all of the Pu–Pu pairs at 6.75 Å and in none at 8.01 Å. The spins form alternating (010) layers, 6.4 Å apart.", "This is the lowest state found from ten collinear starts. The list's distances and energies, per Pu, are from rougher runs with fewer k-points, on the structure relaxed from parallel spins. With the full k-points, and relaxed only where that promised a gain, this state lies 2.2 meV per Pu below parallel spins. Relaxing this order promised next to no gain, so its structure is the one to which the parallel start relaxed. The list leaves out further states, from +14.1 up.", "The ground state's band edges weren't searched for again with spin–orbit coupling, so its gap with that may be too wide."]}}